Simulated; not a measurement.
{"formula": "CaTi4N6", "space_group": "Cmcm", "property": "spin–orbit splittings at the band edges", "method": {"name": "r²SCAN with spin–orbit coupling", "program": "dft", "known_error": "In our tests on 11 semiconductors with no atom heavier than tellurium, r²SCAN's split-off energies were typically 5% under the measured ones (in Carrier and Wei, arXiv:cond-mat/0403409), while its gaps are usually too narrow, and its spin splittings have had only one test against measurement (Sakano et al., arXiv:1205.3005)."}, "notes": ["The bands, and so the gap, were made self-consistent with spin–orbit coupling, with no atom moved.", "The crystal has an inversion, which with time reversal keeps every level twofold, so no band's spins are split.", "Coordinates of k are in the reciprocal axes of the conventional cell."], "structure": {"cell": {"a": 2.992, "b": 9.951, "c": 15.671}, "sites": [["Ca", "4c", 0, 0.1512, 0.25], ["Ti", "8f", 0, 0.1045, 0.6378], ["Ti", "8f", 0, 0.3702, 0.5493], ["N", "4a", 0, 0, 0], ["N", "4c", 0, 0.8326, 0.25], ["N", "8f", 0, 0.2629, 0.0818], ["N", "8f", 0, 0.4726, 0.6516]], "relaxed_in": "r²SCAN", "starting_structure": "a calculated one from the Alexandria database"}, "values": {"r²SCAN_gap_without_the_coupling_eV": 0.57, "r²SCAN_gap_with_the_coupling_eV": 0.57, "valence_top_at": "near k = (0.15, 0.02, 0)", "conduction_bottom_at": "zone-boundary point k = (0, 1, 0)", "valence_spin_splitting_meV": 0, "valence_spin_splitting_coefficient_α_eV_Å": 0, "conduction_spin_splitting_meV": 0, "conduction_spin_splitting_coefficient_α_eV_Å": 0}, "ground_state": {"method": "r²SCAN", "program": "dft", "energy_above_hull_meV_per_atom": 0, "magnetic_order": "none"}, "notes_on_the_results": {"notes": ["Without the coupling, neither edge is a threefold level that lies clear of the other bands, so no split-off energy is given.", "The remaining notes are on the crystal's structure and ground state.", "At its size, the gap in r²SCAN is typically 20 to 40% too narrow, by our tests, and can be under half the real one."]}, "run_times": {"this_property": ["r²SCAN+SOC single point with band energies (22 atoms, 96 k-points, with a search for the band edges over many further k-points): 36 s on 16 vCPUs (AMD EPYC)."]}}